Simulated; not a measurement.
{"formula": "YSc3O6", "space_group": "P2_1/m", "property": "point defect", "of": {"defect": "interstitial O"}, "method": {"name": "HSE06 supercell at one k-point, with the atoms held where r²SCAN left them after a search in PBEsol, and corrected for its size", "program": "VASP 6.6.1, with our DFT code for the band gap and the permittivities, and pydefect 0.10.1 for the correction", "known_error": "This sort of defect wasn't checked systematically, but donors' levels deeper than 0.1 eV were 0.3 eV from measured ones on average, and anion vacancies' 0.5 eV."}, "notes": ["Charges from 0 to −2 were calculated, in a supercell of 80 atoms whose images lie 10.2 Å apart. There, at one mean-value k-point, away from Γ, VASP relaxed nine defect structures with PBEsol, and then, with r²SCAN, the best at each charge that the defect held. A relaxation stops, often at its first step in the second functional, once it is predicted to gain under 4 meV more in the first or 8 meV in the second, and that gain is counted. One that runs out of steps may have up to 50 meV left. The size correction (after Kumagai and Oba) uses a static permittivity of 18 to 22 by axis.", "Only its likeliest places were calculated, so a lower one may have been missed. Only the nearest neighbours are listed, so longer bonds may be left out.", "The remaining notes are on the crystal's structure and ground state.", "The gap in r²SCAN is typically 20 to 30% too narrow, by our tests."], "caution": "Some of these results are doubtful; see the notes after them.", "structure": {"cell": {"a": 8.65, "b": 3.183, "c": 8.791, "beta": 108.04}, "sites": [["Y", "2e", 0.0567, 0.25, 0.1948], ["Sc", "2e", 0.1676, 0.25, 0.5907], ["Sc", "2e", 0.4519, 0.25, 0.3308], ["Sc", "2e", 0.677, 0.25, 0.0091], ["O", "2e", 0.1179, 0.25, 0.9559], ["O", "2e", 0.3975, 0.25, 0.5584], ["O", "2e", 0.465, 0.25, 0.102], ["O", "2e", 0.7219, 0.25, 0.7703], ["O", "2e", 0.7949, 0.25, 0.2573], ["O", "2e", 0.9243, 0.25, 0.5924]], "relaxed_in": "r²SCAN", "starting_structure": "a calculated one from the Alexandria database"}, "values": {"host_band_gap_eV": 4.27, "stable_charges": [0, -2], "further_charges_may_be_stable": true, "transition_levels": [{"charges": "0/-2", "above_valence_band_eV": 2.39, "below_conduction_band_eV": 1.88}]}, "ground_state": {"method": "r²SCAN", "program": "our DFT code", "energy_above_hull_meV_per_atom": 42, "magnetic_order": "none"}, "notes_on_the_results": {"notes": ["VASP then ran HSE06 on three of the defect's structures and on the perfect cell, with the atoms held. Those are the states that were stable in r²SCAN or might become so, and the hybrid hasn't tested any other charge. The valence-band top is the perfect cell's highest level, moved by r²SCAN's step from its k-point to the true top, and the gap of 4.3 eV is HSE06's by our DFT code.", "As the Fermi level rises through the gap, the defect's charge goes from 0 to −2. (0/−2) lies 2.39 eV above the valence-band top and 1.88 eV below the conduction-band bottom. It takes more than one electron at once (negative U), and there the charge −1 lies 0.53 eV higher. No positive state was found to be stable in the gap.", "Counting from the valence-band top, the study from r²SCAN's energies, in the same gap, has (0/−2) at 2.23 eV.", "At a charge of −2, it has 3 Sc at 2.01 to 2.18 Å and 3 O at 2.31 Å. At a charge of 0, it has 1 O at 1.50 Å, and one O atom has moved 0.8 Å away from it.", "At a charge of 0, HSE06 leaves a force of 1.3 eV/Å, net of any in the perfect cell, on an atom, so that state might gain up to some tenths of an eV by relaxing.", "No run was made at a positive charge, since the search stops where PBEsol shows no level of the defect's own for more holes, so such a state isn't ruled out.", "HSE06 often makes so wide a gap too narrow, by a few tenths of an eV or, in the widest, by over 2 eV, so levels may lie further from one edge or both than is given, and one just inside the true gap may be missed."]}, "run_times": {"this_property": ["Our DFT code, r²SCAN single point (20 atoms, 48 k-points): 11 s on 4 vCPUs (Intel Xeon 6975P-C).", "Our DFT code, HSE06 single point (20 atoms, 30 k-points): 38 s on 16 vCPUs (Intel Xeon).", "Our DFT code, r²SCAN single point with band energies (20 atoms, 84 k-points, bands at 4 k-points): 5 s on 16 vCPUs (AMD EPYC).", "Our DFT code, r²SCAN DFPT Γ-point phonons, permittivity and Born charges with their ground state (20 atoms, 48 k-points, further k-points of its own for the field's response): 5 s on one H100 GPU.", "pydefect, finite-size charge corrections, 8 runs: 2 to 3 s each on 4 vCPUs, summing to 19 s.", "Its runs, timed or not, include those on the perfect crystal, and the semilocal search for the defect's structures."]}}